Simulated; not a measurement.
{"formula": "LaBiCu2O2Se2", "space_group": "P4mm", "property": "point defect", "of": {"defect": "Bi vacancy"}, "method": {"name": "r²SCAN supercell at one k-point, searched from several starting structures in PBEsol, corrected for its size, and set against HSE06's band edges", "program": "VASP 6.6.1, with our DFT code for the band edges and the permittivity, and pydefect 0.10.1 for the correction"}, "notes": ["Charges from +1 to −3 were calculated, in a supercell of 64 atoms whose images lie 11.3 Å apart. There, at one mean-value k-point, away from Γ, VASP relaxed 19 defect structures with PBEsol, and then, with r²SCAN, the best at each charge that the defect held. A relaxation stops, often at its first step in the second functional, once it is predicted to gain under 4 meV more in the first or 8 meV in the second, and that gain is counted. One that runs out of steps may have up to 50 meV left. The size correction (after Kumagai and Oba) uses a static permittivity of 23 to 63 by axis, from our DFT code's perturbation theory with r²SCAN. That functional gives this crystal a direct gap of only 0.48 eV, so the permittivity is a rough one, from a coarse k-mesh that avoids the points of high symmetry.", "At a charge of −1 or above, the vacancy's holes can bond the anions around it in many ways. So further starting structures brought those anions together, or moved one towards the empty site. The most promising new structures, if any, were also relaxed in r²SCAN, and count where it finds them clearly lower. A still lower one isn't ruled out.", "The remaining notes are on the crystal's structure and ground state.", "r²SCAN binds monovalent Cu in oxides too weakly against divalent Cu and the metal, by about 0.1 eV for each Cu atom in our test against measurement. So it makes Cu₂O unstable against CuO and Cu, though the real one is stable.", "The ground state's two gaps alone don't show whether spin–orbit coupling has inverted the bands.", "r²SCAN puts Cu's and Ag's filled d levels too high, so such a compound's gap is typically 0.6 to 1.1 eV too narrow, and can close.", "With spin–orbit coupling a gap in r²SCAN is usually too narrow, unless the bands are inverted, so it needn't be nearer the real one than the gap without."], "caution": "Some of these results are doubtful; see the notes after them.", "values": {"host_band_gap_eV": 1.01, "stable_charges": [0, -1, -2, -3], "transition_levels": [{"charges": "0/-1", "above_valence_band_eV": 0.01, "below_conduction_band_eV": 1.0, "kind": "shallow acceptor"}, {"charges": "-1/-2", "above_valence_band_eV": 0.04, "below_conduction_band_eV": 0.97, "kind": "shallow acceptor"}, {"charges": "-2/-3", "above_valence_band_eV": 0.09, "below_conduction_band_eV": 0.92, "kind": "shallow acceptor"}], "formation_energy_with_fermi_level_at_valence_band_top_eV": {"0": 2.66, "-1": 2.67, "-2": 2.71, "-3": 2.8}, "formation_energy_with_fermi_level_in_mid_gap_eV": 1.29, "growth_for_these_energies": {"favours_the_defect": "most", "chemical_potentials_from_elements_at_0_K_eV": {"Bi": -0.68}, "in_equilibrium_with": ["the phases into which the crystal would decompose, in its place", "solid BiCuOSe from the Materials Project", "solid LaCuOSe from the Materials Project", "solid Cu₃Se₂ from the Materials Project", "solid La₃Bi₅O₁₂ (structure by analogy)", "solid Bi₂O₂Se from the Materials Project"]}, "opposite_growth": {"chemical_potentials_from_elements_at_0_K_eV": {"Bi": -0.26}, "in_equilibrium_with": ["the phases into which the crystal would decompose, in its place", "elemental Cu", "solid BiCuOSe from the Materials Project", "solid Bi₂O₂Se from the Materials Project", "solid Bi₂Se₃ from the Materials Project"], "adds_to_formation_energy_eV": 0.42}}, "structure": {"cell": {"a": 3.994, "c": 8.902}, "sites": [["La", "1a", 0, 0, 0], ["Bi", "1b", 0.5, 0.5, 0.2795], ["Cu", "2c", 0.5, 0, 0.6483], ["O", "2c", 0.5, 0, 0.1498], ["Se", "1a", 0, 0, 0.4843], ["Se", "1b", 0.5, 0.5, 0.8223]], "relaxed_in": "r²SCAN", "starting_structure": "a calculated one from the Open Quantum Materials Database"}, "ground_state": {"method": "r²SCAN", "program": "our DFT code", "energy_above_hull_meV_per_atom": 8, "magnetic_order": "none"}, "notes_on_the_results": {"notes": ["Aligned by the mean electrostatic potential, HSE06's valence-band top lies 0.57 eV below r²SCAN's, and its conduction-band bottom 0.03 eV above r²SCAN's, whose gap is 0.41 eV with the supercell's settings. These values leave out spin–orbit coupling, which narrows the ground state's gap by 0.22 eV. Unless it is said below, a deep level stays put while those edges move, so its depth changes by that edge's shift.", "The level (0/−1) is shallow: no deeper state of its hole was found by a search that began in PBEsol, and a hydrogen-like model with a calculated band mass of 1.5 free-electron masses binds it by roughly 0.01 eV. The level (−1/−2) is shallow: no deeper state of its hole was found by a search that began in PBEsol, and a hydrogen-like model with a calculated band mass of 1.5 free-electron masses binds it by roughly 0.041 eV. The level (−2/−3) is shallow: no deeper state of its hole was found by a search that began in PBEsol, and a hydrogen-like model with a calculated band mass of 1.5 free-electron masses binds it by roughly 0.092 eV.", "At a charge of −3, its 4 nearest O (at first 2.31 Å away) move about 0.3 Å outwards.", "These energies put the crystal 8 meV per atom above its competing phases of other formulas, which is within the functional's error, so it is taken as level with them, which narrows the chemical potentials' range or fixes them.", "With the Fermi level at the valence-band top, the formation energy is 8.12 eV at a charge of +1. By these runs that charge is never stable, and in a larger cell the defect may not keep it.", "O₂ is taken as no richer than at 1000 K and 1 bar, and all else is at 0 K. With the Fermi level less than 0.08 eV below the conduction-band bottom its energy is below zero, so it would form until it had pushed the Fermi level back."], "on_the_method": {"known_error": "This sort of defect wasn't checked systematically, but donors' levels deeper than 0.1 eV were 0.4 eV from measured ones on average, and anion vacancies' 0.6 eV; formation energies were 0.5 eV off for Schottky and Frenkel pairs, nearly all in halides, and a like calculation of neutral oxygen vacancies was 0.8 eV off."}}, "run_times": {"this_property": ["Our DFT code, r²SCAN single point, 2 runs (8 atoms): 7 s (64 k-points) and 7 s (294 k-points) on 4 vCPUs (AMD EPYC).", "Our DFT code, HSE06 single point with band energies (8 atoms, 147 k-points, bands at 1 k-point): 56 s on 16 vCPUs (AMD EPYC).", "Our DFT code, r²SCAN single point with band energies (8 atoms, 128 k-points, bands at 4 k-points): 9 s on 4 vCPUs (AMD EPYC).", "Our DFT code, r²SCAN DFPT permittivity and Born charges with their ground state (8 atoms, 64 k-points): 4.7 min on 4 vCPUs (AMD EPYC).", "Our DFT code, r²SCAN DFPT Γ-point phonons with their ground state (8 atoms, 64 k-points): 21 min on 4 vCPUs (AMD EPYC).", "pydefect, finite-size charge corrections, 19 runs: 2 to 3 s each on 4 vCPUs, summing to 42 s.", "Its runs, timed or not, include those on the perfect crystal, and any on an element, but not those behind its hull of competing phases."]}}